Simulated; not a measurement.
{"formula": "Zr5Pd4Zn", "space_group": "P4/mmm", "property": "Bader charges", "method": {"name": "r²SCAN, with Bader's analysis of the density", "program": "our DFT code", "known_error": "In our tests on over 100 crystals, our DFT code's and VASP's mean charges of an element differed by 0.01 e in the median, and by about 0.3 e at most, in perchlorates, where our DFT code's match a calculation with all the electrons."}, "notes": ["Sites are numbered by element in the order of the structure's list, and are given only where an element's atoms differ by 0.05 e or more.", "A Bader charge is not an oxidation state: in a salt it's usually smaller, and in an alloy it also counts how the atoms share the space.", "Our own script averages the atoms' charges, and gives any maximum of the density on a bond between two like atoms of a non-metal or metalloid to those atoms.", "Electrons between the atoms, as in an electride, count as an atom's unless the density has a maximum there."], "structure": {"cell": {"a": 3.433, "c": 15.708}, "sites": [["Zr", "1a", 0, 0, 0], ["Zr", "2g", 0, 0, 0.1981], ["Zr", "2g", 0, 0, 0.4], ["Pd", "2h", 0.5, 0.5, 0.1015], ["Pd", "2h", 0.5, 0.5, 0.3027], ["Zn", "1d", 0.5, 0.5, 0.5]], "relaxed_in": "r²SCAN", "starting_structure": "a calculated one from the Alexandria database"}, "values": {"mean_charges_e": {"Zr": 1.41, "Pd": -1.51, "Zn": -1.0}, "charges_of_unlike_sites_e": {"Zr1": 1.45, "Zr2": 1.48, "Zr3": 1.3}, "mean_basin_volumes_Å3": {"Zr": 15.1, "Pd": 22.5, "Zn": 19.4}}, "ground_state": {"method": "r²SCAN", "program": "our DFT code", "energy_above_hull_meV_per_atom": 82, "magnetic_order": "none"}, "run_times": {"this_property": ["Our DFT code, r²SCAN single point with Bader charges (10 atoms, 484 k-points): 30 s on 4 vCPUs (AMD EPYC)."]}}